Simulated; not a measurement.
{"formula": "TlC4O2F2", "space_group": "P-1", "property": "spin–orbit splittings at the band edges", "method": {"name": "r²SCAN with spin–orbit coupling", "program": "dft", "known_error": "In our tests on 11 semiconductors with no atom heavier than tellurium, r²SCAN's split-off energies were typically 5% under the measured ones (in Carrier and Wei, arXiv:cond-mat/0403409), while its gaps are usually too narrow, and its spin splittings have had only one test against measurement (Sakano et al., arXiv:1205.3005)."}, "notes": ["The bands, and so the gap, were made self-consistent with spin–orbit coupling, with no atom moved.", "The crystal has an inversion, which with time reversal keeps every level twofold, so no band's spins are split.", "Coordinates of k are in the reciprocal axes of the conventional cell.", "The remaining notes are on the crystal's structure and ground state.", "The gap in r²SCAN is typically 20 to 30% too narrow, by our tests."], "structure": {"cell": {"a": 3.692, "b": 6.804, "c": 10.156, "alpha": 106.77, "beta": 93.74, "gamma": 92.96}, "sites": [["Tl", "2i", 0.1755, 0.2871, 0.0914], ["C", "2i", 0.3844, 0.8856, 0.5819], ["C", "2i", 0.4, 0.7943, 0.4417], ["C", "2i", 0.4643, 0.1912, 0.7979], ["C", "2i", 0.484, 0.0934, 0.6446], ["O", "2i", 0.3353, 0.3637, 0.8352], ["O", "2i", 0.4247, 0.9088, 0.1226], ["F", "2i", 0.2568, 0.7672, 0.656], ["F", "2i", 0.288, 0.5954, 0.3912]], "relaxed_in": "r²SCAN", "starting_structure": "a measured one from the Crystallography Open Database"}, "values": {"r²SCAN_gap_without_the_coupling_eV": 3.15, "r²SCAN_gap_with_the_coupling_eV": 3.1, "valence_top_at": "zone-boundary point k = (0, 0.5, −0.5)", "conduction_bottom_at": "zone-boundary point k = (0.5, −0.5, 0)", "valence_spin_splitting_meV": 0, "valence_spin_splitting_coefficient_α_eV_Å": 0, "conduction_spin_splitting_meV": 0, "conduction_spin_splitting_coefficient_α_eV_Å": 0}, "ground_state": {"method": "r²SCAN", "program": "dft", "energy_above_hull_meV_per_atom": 264, "magnetic_order": "none"}, "notes_on_the_results": {"notes": ["Without the coupling, neither edge is a threefold level that lies clear of the other bands, so no split-off energy is given."]}, "run_times": {"this_property": ["r²SCAN+SOC single point with band energies (18 atoms, 36 k-points, with a search for the band edges over many further k-points): 12 s on 16 vCPUs (AMD EPYC)."]}}